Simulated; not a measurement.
{"formula": "CrP4O12", "space_group": "P2_1", "property": "band gap", "method": {"name": "HSE06, without phonons or spin–orbit coupling", "program": "dft", "known_error": "In our tests on 44 magnetic insulators of 3d metals, HSE06 missed the measured gap, mostly an edge of absorption, by 0.7 eV on average, and was usually too wide."}, "notes": ["The least direct gap is taken within one spin.", "Coordinates of k are in the reciprocal axes of the conventional cell.", "The remaining notes are on the crystal's structure and ground state.", "r²SCAN+U can choose the wrong magnetic order, or give one to a crystal that really has none."], "caution": "The crystal's structure or ground state is in some doubt; see the notes after the results.", "values": {"band_gap_eV": 1.71, "gap_type": "indirect, but nearly direct", "valence_top_at": "Γ", "conduction_bottom_at": "zone-boundary point k = (0, 0, 0.5)", "least_direct_gap_eV": 1.72, "least_direct_gap_at": "zone-boundary point k = (0.5, 0, −0.5)", "sizes_of_the_largest_moments_within_atomic_spheres_μB": {"Cr": 1.78}}, "structure": {"cell": {"a": 5.076, "b": 13.355, "c": 7.351, "beta": 101.32}, "sites": [["Cr", "2a", 0.0027, -0.0011, 0.0082], ["P", "2a", 0.2826, 0.5918, 0.364], ["P", "2a", 0.3788, 0.9476, 0.4013], ["P", "2a", 0.472, 0.363, 0.9313], ["P", "2a", 0.4756, 0.1359, 0.9434], ["O", "2a", 0.1308, 0.6819, 0.3876], ["O", "2a", 0.126, 0.5081, 0.2442], ["O", "2a", 0.1433, 0.9924, 0.2629], ["O", "2a", 0.1981, 0.378, 0.9765], ["O", "2a", 0.2055, 0.1213, 0.9932], ["O", "2a", 0.2956, 0.5791, 0.942], ["O", "2a", 0.3268, 0.8971, 0.5653], ["O", "2a", 0.3036, 0.923, 0.9592], ["O", "2a", 0.419, 0.5415, 0.553], ["O", "2a", 0.448, 0.7501, 0.0317], ["O", "2a", 0.4541, 0.378, 0.7165], ["O", "2a", 0.4595, 0.1143, 0.7303]], "relaxed_in": "r²SCAN+U (U = 1 eV on Cr)", "starting_structure": "a calculated one from the Materials Project"}, "ground_state": {"method": "r²SCAN+U", "program": "dft", "energy_above_hull_meV_per_atom": 65, "band_gap_eV": 0.76, "magnetic_order": "ferromagnetic", "kind_of_order_is_decided_in_this_method": false}, "notes_on_the_results": {"notes": ["Both edges belong to the majority spin.", "The remaining notes are on the crystal's structure and ground state.", "The magnetic order is undecided, since the lowest states are too close to rank with confidence."]}, "run_times": {"this_property": ["HSE06 single point with band energies (34 atoms, 18 k-points, bands at 7 k-points, spin-polarised): 3.3 min on 16 vCPUs (Intel Xeon)."]}}